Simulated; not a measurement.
{"subject": "A step of wet etching: the Si–H bond of Si(OH)₃–H, attacked in water by H₂O₂, as an oxidant, with 3 further water molecules", "context": "The molecule can be a dissolved product of etching. The etchant is met in peroxide baths. Clusters and etchants are crossed systematically, so this needn't be a workable etch, and one step's rate isn't a film's etch rate.", "cluster_smiles": "O[Si:1](O)(O)[H:2]", "etchant_smiles": "[OH:3][OH:4]", "numbered_atoms": "1 is the centre, 2 leaves it, and 3 or an atom like it attacks, and parts from 4. Protons on N, O, S and halogens are free to move, so the names are of the starting forms.", "total_charge": 0, "method": {"search": "A learned potential (OrbMol-v2), with a correction for the solvent that we fitted to DFT, searched at random for the complexes, intermediates and saddles, with protons passing directly or by way of the other molecules. It kept only paths on which the named etchant breaks the named bond, though a water may bind the centre too, and which leave the cluster's other bonds whole. So an attack by another of the molecules, on another bond or on a capping group may be faster. Most of that search ran on a quicker network that we taught to copy the potential, which then refined the lowest. All structures are closed shells, so no path by way of radicals, or of the solid's own electrons and holes, was searched.", "structures_and_vibrations": "B3LYP-D4 in PySCF, in a C-PCM continuum of water with SMD's radii (but at least 2 Å for metals), then converged the lowest candidates, followed each saddle downhill to both its ends by relaxations in short steps, and gave the vibrations, by differences of its forces. Its basis is def2-SVP on H to F, and def2-TZVP on heavier atoms without the main groups' f functions, with diffuse functions on N, chalcogens and halogens. Every structure, vibration and energy here is from DFT or beyond. ", "energies": "Final energies are single points by PySCF, in the def2-TZVPD basis with density fitting, in SMD's continuum of water at 25 °C, with SMD18's radii for Br and I and at least 2 Å for each metal. Elements past Kr have def2's scalar-relativistic core potentials, and there is no other relativity, no spin–orbit coupling and no counterpoise correction. The second continuum is C-PCM, with 1.2 times the van der Waals radii (1.32 Å for H, and at least 2.4 Å for metals) and no surface tensions. The values in a vacuum are on the same structures. There most ions with two or more negative charges don't bind their last electrons, which only the basis holds in. CCSD(T) is a composite estimate of its basis limit in a vacuum, with ωB97M-V's solvation energy added: Hartree–Fock in quadruple zeta, MP2's correlation extrapolated from triple and quadruple zeta (both by PySCF), and Psi4's DLPNO-CCSD(T) less its local MP2 in triple zeta, with its normal cut-offs, but for a tight one on pairs and looser ones on triples. The bases are jun-cc-pV(n+d)Z for H, B to F and Al to Cl, cc-pwCVnZ for the d block, and aug-cc-pwCVnZ less its highest diffuse shell for the heavier p block, with core potentials from Cu on. The d block's outer cores and the heavier p block's d shells are correlated, and other cores are frozen. On 14 small reactions of ours, the local approximation was 0.014 eV (0.6% of their mean size) from canonical CCSD(T) on average, and at most 0.04 eV (3%), and bound every complex a little too weakly.", "charges_and_bond_orders": "Charges, Wiberg's bond orders (both in intrinsic atomic orbitals) and frontier levels are ωB97M-V's in SMD. Atoms are numbered by their lines in that point's own structure, and angles are in degrees.", "free_energies": "A free energy adds to each method's energy the zero-point and thermal terms of a rigid rotor and harmonic oscillator, with Grimme's free-rotor entropy for soft modes, at 1 mol/L. Each state is the lowest arrangement that was found for it, with no symmetry number or entropy of conformers, so values are for one bond. Changes of conformer and of hydrogen bonds, the moves of protons away from an intermediate's centre or within the reactants' and products' complexes, and a metal's uptake of water are all taken to be fast.", "barriers_and_rates": "The barrier is the largest rise in free energy along the path, from the separate reactants, their complex, or any intermediate that is reached before that rise's top. B3LYP-D4, with estimated thermal terms, judges which minima off the path are so reached. But where such a minimum seemed deep enough to raise the barrier, and its way in lay within about 30 kJ/mol of that top, ωB97M-V at 25 °C settles it for all methods. Every method's barrier is along the path that is lowest by ωB97M-V, which needn't be its own lowest. Rates are Eyring's, with no tunnelling or recrossing. The continuum is that of pure water at 25 °C at every temperature, which is a rough stand-in for a hot or concentrated bath, and its own entropy is counted in the energy. Bringing molecules together costs a gas's entropy here, so a barrier from the separate reactants probably grows too fast with temperature, by roughly 15 kJ/mol in 100 K, and these rates give no reliable activation energy."}, "known_errors": "These calculations missed their check against measurements, in every method. On 31 measured rates of molecules in water, ωB97M-V's barriers are 13 kJ/mol (17%) off on average, which is over a hundredfold in rate. It orders 49 of 53 clearly different pairs of molecules' rates rightly, but its differences are about as far off as the measured ones are large. Against 19 etch rates of Si, Ge and their compounds, each taken as one site's barrier, it's 27 kJ/mol (30%) off, and orders only 16 of 21 clear pairs rightly, so it doesn't predict selectivities. Its 22 activation energies are 30 kJ/mol (51%) too low on average. No molecule tested an oxidation, fluoride's attack on Si, or any bond of Si or Ge but Si–O, and nothing tested HfO₂, ZrO₂, a low-k film or any III–V compound but AlN. For Si–Si and Si–H bonds, ωB97M-V's barriers are 4 kJ/mol (5%) off on average against five etch rates of silicon, in baths with no oxidant. In our oxidations by peroxides, ωB97M-V is on average 14 kJ/mol (about 12% of the barrier) above CCSD(T) at 100 highest saddles whose O–O is over 1.7 Å, by up to 49, but on average level with it at 292 shorter ones. So a barrier with a long O–O is probably too high, and its choice between two mechanisms with unlike O–O lengths is unreliable. The products' complex is the lowest oxidised form that was found, which may lie further steps beyond the last saddle. In our own tests, three new searches in place of the one, with an earlier and less thorough way of following them up, moved 102 barriers by 4 kJ/mol (6%) on average, 13 of them by over 10, and by at most 26. Converging and vibrating the structures again in a triple-zeta basis on every atom moved 21 smaller cases' barriers by 1.2 kJ/mol (1.4%) on average, and by at most 4. The forces leave out the grid's response. Adding it, on a finer grid, moved 34 structures' free energies by 0.3 kJ/mol on average (0.4% of a typical barrier), and by at most 3.", "separate_reactants": {"about": "The zero of every level is the cluster alone at 1 mol/L, and the etchant together with its waters at 1 mol/L, each in the continuum.", "cluster": {"centre": "Si2", "centre's_charge": 1.71, "centre's_neighbours": [{"atoms": "Si2–H6", "group": "H, which leaves", "length_ang": 1.467, "bond_order": 0.85, "charge": -0.22}, {"atoms": "Si2–O1", "group": "OH", "length_ang": 1.639, "bond_order": 0.76, "charge": -0.92, "hydrogen_bonds_accepted": 0, "angle_from_the_leaving_atom": 106}, {"atoms": "Si2–O3", "group": "OH", "length_ang": 1.643, "bond_order": 0.76, "charge": -0.92, "hydrogen_bonds_accepted": 0, "angle_from_the_leaving_atom": 105}, {"atoms": "Si2–O4", "group": "OH", "length_ang": 1.646, "bond_order": 0.74, "charge": -0.92, "hydrogen_bonds_accepted": 0, "angle_from_the_leaving_atom": 114}], "highest_filled_eV": -11.606, "lowest_empty_eV": 0.813}, "etchant_with_its_waters": {"molecules": "H₂O₂ + 3 H₂O", "highest_filled_eV": -10.452}}, "mechanism": "oxidation in several steps", "lowest_path_found": [{"point": "the reactants' complex", "molecules": "SiH₄O₃ + H₂O₂ + 3 H₂O", "free_energy_at_25_C_kJ_per_mol": {"ωB97M-V": 19.0, "PBE0-D3(BJ)": 12.4, "r²SCAN-D4": 11.0, "LC-ωPBE-D3(BJ)": 21.2, "CCSD(T)": 22.6, "ωB97M-V in C-PCM": 15.7}, "energy_without_thermal_terms_by_ωB97M-V_kJ_per_mol": -44.8, "centre": "Si2", "centre's_charge": 1.68, "centre's_neighbours": [{"atoms": "Si2–H5", "group": "H, which leaves", "length_ang": 1.469, "bond_order": 0.86, "charge": -0.21}, {"atoms": "Si2–O1", "group": "OH", "length_ang": 1.633, "bond_order": 0.79, "charge": -0.94, "hydrogen_bonds_accepted": 0, "angle_from_the_leaving_atom": 107}, {"atoms": "Si2–O3", "group": "OH", "length_ang": 1.632, "bond_order": 0.79, "charge": -0.94, "hydrogen_bonds_accepted": 0, "angle_from_the_leaving_atom": 108}, {"atoms": "Si2–O4", "group": "OH", "length_ang": 1.665, "bond_order": 0.69, "charge": -0.9, "hydrogen_bonds_accepted": 1, "angle_from_the_leaving_atom": 111}]}, {"point": "saddle 1", "what": "Between the two ends of its descents, Si2–O6 forms and H14 moves from O6 to O8.", "unstable_mode_per_cm": "467i", "that_mode_mostly_changes": ["O6–H14", "O8–H14"], "free_energy_at_25_C_kJ_per_mol": {"ωB97M-V": 76.4, "PBE0-D3(BJ)": 72.0, "r²SCAN-D4": 59.2, "LC-ωPBE-D3(BJ)": 78.8, "CCSD(T)": 84.9, "ωB97M-V in C-PCM": 80.3}, "energy_without_thermal_terms_by_ωB97M-V_kJ_per_mol": 19.7, "centre": "Si2", "centre's_charge": 1.64, "centre's_neighbours": [{"atoms": "Si2–H5", "group": "H, which leaves", "length_ang": 1.486, "bond_order": 0.79, "charge": -0.26}, {"atoms": "Si2–O1", "group": "OH", "length_ang": 1.671, "bond_order": 0.71, "charge": -0.92, "hydrogen_bonds_accepted": 0, "angle_from_the_leaving_atom": 123}, {"atoms": "Si2–O3", "group": "OH", "length_ang": 1.726, "bond_order": 0.62, "charge": -0.96, "hydrogen_bonds_accepted": 0, "angle_from_the_leaving_atom": 97}, {"atoms": "Si2–O4", "group": "OH", "length_ang": 1.691, "bond_order": 0.66, "charge": -0.89, "hydrogen_bonds_accepted": 1, "angle_from_the_leaving_atom": 116}, {"atoms": "Si2–O6", "group": "O(O)", "length_ang": 1.94, "bond_order": 0.38, "charge": -0.45, "hydrogen_bonds_accepted": 1, "angle_from_the_leaving_atom": 78}], "other_changing_bonds": [{"atoms": "O6–H14", "length_ang": 1.251, "bond_order": 0.38}, {"atoms": "O8–H14", "length_ang": 1.175, "bond_order": 0.46}]}, {"point": "intermediate 1", "what": "an adduct", "molecules": "SiH₅O₅⁻ + H₃O⁺ + 2 H₂O", "free_energy_at_25_C_kJ_per_mol": {"ωB97M-V": 75.1, "PBE0-D3(BJ)": 69.7, "r²SCAN-D4": 59.0, "LC-ωPBE-D3(BJ)": 75.5, "CCSD(T)": 83.1, "ωB97M-V in C-PCM": 77.3}, "energy_without_thermal_terms_by_ωB97M-V_kJ_per_mol": 11.2, "centre": "Si2", "centre's_charge": 1.63, "centre's_neighbours": [{"atoms": "Si2–H5", "group": "H, which leaves", "length_ang": 1.481, "bond_order": 0.81, "charge": -0.26}, {"atoms": "Si2–O1", "group": "OH", "length_ang": 1.687, "bond_order": 0.67, "charge": -0.88, "hydrogen_bonds_accepted": 1, "angle_from_the_leaving_atom": 124}, {"atoms": "Si2–O3", "group": "OH", "length_ang": 1.733, "bond_order": 0.62, "charge": -0.96, "hydrogen_bonds_accepted": 0, "angle_from_the_leaving_atom": 96}, {"atoms": "Si2–O4", "group": "OH", "length_ang": 1.698, "bond_order": 0.66, "charge": -0.88, "hydrogen_bonds_accepted": 1, "angle_from_the_leaving_atom": 116}, {"atoms": "Si2–O6", "group": "O(O)", "length_ang": 1.911, "bond_order": 0.41, "charge": -0.48, "hydrogen_bonds_accepted": 1, "angle_from_the_leaving_atom": 86}]}, {"point": "saddle 2", "what": "Between the two ends of its descents, H5–O7 forms, Si2–H5 breaks, O6–O7 breaks and H15 moves from O8 to O6.", "unstable_mode_per_cm": "643i", "that_mode_mostly_changes": ["H5–O7", "O6–O7"], "free_energy_at_25_C_kJ_per_mol": {"ωB97M-V": 128.3, "PBE0-D3(BJ)": 104.2, "r²SCAN-D4": 65.4, "LC-ωPBE-D3(BJ)": 145.6, "CCSD(T)": 126.2, "ωB97M-V in C-PCM": 129.9}, "energy_without_thermal_terms_by_ωB97M-V_kJ_per_mol": 67.3, "centre": "Si2", "centre's_charge": 1.72, "centre's_neighbours": [{"atoms": "Si2–H5", "group": "H, which leaves", "length_ang": 1.594, "bond_order": 0.52, "charge": -0.2}, {"atoms": "Si2–O1", "group": "OH", "length_ang": 1.704, "bond_order": 0.62, "charge": -0.89, "hydrogen_bonds_accepted": 1, "angle_from_the_leaving_atom": 164}, {"atoms": "Si2–O3", "group": "OH", "length_ang": 1.676, "bond_order": 0.7, "charge": -0.92, "hydrogen_bonds_accepted": 0, "angle_from_the_leaving_atom": 94}, {"atoms": "Si2–O4", "group": "OH", "length_ang": 1.685, "bond_order": 0.65, "charge": -0.9, "hydrogen_bonds_accepted": 1, "angle_from_the_leaving_atom": 91}, {"atoms": "Si2–O7", "group": "O(O)", "length_ang": 1.701, "bond_order": 0.66, "charge": -0.57, "hydrogen_bonds_accepted": 0, "angle_from_the_leaving_atom": 63}], "other_changing_bonds": [{"atoms": "H5–O7", "length_ang": 1.732, "bond_order": 0.21}, {"atoms": "O6–O7", "length_ang": 1.694, "bond_order": 0.7}, {"atoms": "O6–H15", "length_ang": 1.449, "bond_order": 0.24}, {"atoms": "O8–H15", "length_ang": 1.059, "bond_order": 0.6}]}, {"point": "the products' complex", "molecules": "SiH₄O₄ + 4 H₂O", "free_energy_at_25_C_kJ_per_mol": {"ωB97M-V": -433.7, "PBE0-D3(BJ)": -434.7, "r²SCAN-D4": -438.9, "LC-ωPBE-D3(BJ)": -434.2, "CCSD(T)": -441.7, "ωB97M-V in C-PCM": -436.7}, "energy_without_thermal_terms_by_ωB97M-V_kJ_per_mol": -494.4, "centre": "Si2", "centre's_charge": 1.95, "centre's_neighbours": [{"atoms": "Si2–H5", "group": "H(O), which leaves", "length_ang": 2.281, "bond_order": 0, "charge": 0.43}, {"atoms": "Si2–O1", "group": "OH", "length_ang": 1.623, "bond_order": 0.78, "charge": -0.95, "hydrogen_bonds_accepted": 0}, {"atoms": "Si2–O3", "group": "OH", "length_ang": 1.623, "bond_order": 0.78, "charge": -0.95, "hydrogen_bonds_accepted": 0}, {"atoms": "Si2–O4", "group": "OH", "length_ang": 1.639, "bond_order": 0.74, "charge": -0.92, "hydrogen_bonds_accepted": 0}, {"atoms": "Si2–O7", "group": "OH", "length_ang": 1.657, "bond_order": 0.69, "charge": -0.89, "hydrogen_bonds_accepted": 1}]}], "barrier": {"at_25_C_kJ_per_mol": {"ωB97M-V": 128.3, "PBE0-D3(BJ)": 104.2, "r²SCAN-D4": 65.4, "LC-ωPBE-D3(BJ)": 145.6, "CCSD(T)": 126.2, "ωB97M-V in C-PCM": 129.9}, "range_over_the_methods_kJ_per_mol": 80.2, "that_range_as_percent_of_ωB97M-V's_barrier": 63, "by_ωB97M-V_it_runs": "from the separate reactants to saddle 2", "its_parts_by_ωB97M-V_kJ_per_mol": {"energy_in_a_vacuum": 8.3, "the_continuum": 59.0, "zero_point_energy": 4.5, "thermal_enthalpy": -6.1, "minus_T_times_entropy": 62.6}, "the_same_rise_by_the_structures'_B3LYP-D4_kJ_per_mol": 104.6}, "rates": [{"celsius": 25, "barrier_by_ωB97M-V_kJ_per_mol": 128.3, "log10_of_the_rate_per_second_with_1_mol_per_L_of_etchant": {"ωB97M-V": -9.7, "PBE0-D3(BJ)": -5.5, "r²SCAN-D4": 1.3, "LC-ωPBE-D3(BJ)": -12.7, "CCSD(T)": -9.3, "ωB97M-V in C-PCM": -10.0}, "log10_of_the_dilute_rate_constant_from_the_separate_reactants_by_ωB97M-V_L_per_mol_s": -9.7}, {"celsius": 80, "barrier_by_ωB97M-V_kJ_per_mol": 140.1, "log10_of_the_rate_per_second_with_1_mol_per_L_of_etchant": {"ωB97M-V": -7.9, "PBE0-D3(BJ)": -4.3, "r²SCAN-D4": 1.5, "LC-ωPBE-D3(BJ)": -10.4, "CCSD(T)": -7.5, "ωB97M-V in C-PCM": -8.1}}], "another_path": {"mechanism": "oxidation in several steps", "points": ["the reactants' complex", {"point": "saddle 3", "what": "Between the two ends of its descents, Si2–O6 forms, H14 moves from O6 to O10, H18 moves from O9 to O3 and H21 moves from O10 to O9.", "unstable_mode_per_cm": "357i", "that_mode_mostly_changes": ["O10–H14", "O6–H14"], "free_energy_at_25_C_kJ_per_mol": {"ωB97M-V": 99.8, "PBE0-D3(BJ)": 92.5, "r²SCAN-D4": 80.9, "LC-ωPBE-D3(BJ)": 99.1, "CCSD(T)": 109.0, "ωB97M-V in C-PCM": 102.3}, "energy_without_thermal_terms_by_ωB97M-V_kJ_per_mol": 48.0, "centre": "Si2", "centre's_charge": 1.65, "centre's_neighbours": [{"atoms": "Si2–H5", "group": "H, which leaves", "length_ang": 1.525, "bond_order": 0.73, "charge": -0.3}, {"atoms": "Si2–O1", "group": "OH", "length_ang": 1.676, "bond_order": 0.7, "charge": -0.93, "hydrogen_bonds_accepted": 0, "angle_from_the_leaving_atom": 96}, {"atoms": "Si2–O3", "group": "OH", "length_ang": 1.699, "bond_order": 0.62, "charge": -0.9, "hydrogen_bonds_accepted": 1, "angle_from_the_leaving_atom": 163}, {"atoms": "Si2–O4", "group": "OH", "length_ang": 1.685, "bond_order": 0.7, "charge": -0.93, "hydrogen_bonds_accepted": 0, "angle_from_the_leaving_atom": 93}, {"atoms": "Si2–O6", "group": "OH(O)", "length_ang": 1.924, "bond_order": 0.4, "charge": -0.41, "hydrogen_bonds_accepted": 0, "angle_from_the_leaving_atom": 82}], "other_changing_bonds": [{"atoms": "O6–H14", "length_ang": 1.163, "bond_order": 0.46}, {"atoms": "O9–H21", "length_ang": 1.623, "bond_order": 0.15}, {"atoms": "O10–H14", "length_ang": 1.26, "bond_order": 0.37}], "other_imaginary_modes_counted_as_real_per_cm": ["93i"]}, {"point": "intermediate 2", "what": "an adduct", "molecules": "SiH₆O₅ + 3 H₂O", "free_energy_at_25_C_kJ_per_mol": {"ωB97M-V": 54.1, "PBE0-D3(BJ)": 55.1, "r²SCAN-D4": 46.9, "LC-ωPBE-D3(BJ)": 58.7, "CCSD(T)": 58.7, "ωB97M-V in C-PCM": 54.1}, "energy_without_thermal_terms_by_ωB97M-V_kJ_per_mol": -8.1, "centre": "Si2", "centre's_charge": 1.63, "centre's_neighbours": [{"atoms": "Si2–H5", "group": "H, which leaves", "length_ang": 1.476, "bond_order": 0.81, "charge": -0.24}, {"atoms": "Si2–O1", "group": "OH", "length_ang": 1.672, "bond_order": 0.7, "charge": -0.9, "hydrogen_bonds_accepted": 1, "angle_from_the_leaving_atom": 118}, {"atoms": "Si2–O3", "group": "OH₂", "length_ang": 1.971, "bond_order": 0.35, "charge": -0.71, "hydrogen_bonds_accepted": 0, "angle_from_the_leaving_atom": 83}, {"atoms": "Si2–O4", "group": "OH", "length_ang": 1.666, "bond_order": 0.72, "charge": -0.92, "hydrogen_bonds_accepted": 0, "angle_from_the_leaving_atom": 124}, {"atoms": "Si2–O7", "group": "O(O)", "length_ang": 1.76, "bond_order": 0.59, "charge": -0.58, "hydrogen_bonds_accepted": 0, "angle_from_the_leaving_atom": 88}]}, {"point": "saddle 4", "what": "Between the two ends of its descents, H5–O6 forms, Si2–H5 breaks, O6–O7 breaks, H12 moves from O3 to O9 and H14 moves from O9 to O7.", "unstable_mode_per_cm": "712i", "that_mode_mostly_changes": ["H5–O6"], "free_energy_at_25_C_kJ_per_mol": {"ωB97M-V": 134.5, "PBE0-D3(BJ)": 107.9, "r²SCAN-D4": 66.1, "LC-ωPBE-D3(BJ)": 153.8, "CCSD(T)": 128.0, "ωB97M-V in C-PCM": 130.1}, "energy_without_thermal_terms_by_ωB97M-V_kJ_per_mol": 77.1, "centre": "Si2", "centre's_charge": 1.74, "centre's_neighbours": [{"atoms": "Si2–H5", "group": "H, which leaves", "length_ang": 1.597, "bond_order": 0.5, "charge": -0.15}, {"atoms": "Si2–O1", "group": "OH", "length_ang": 1.659, "bond_order": 0.71, "charge": -0.92, "hydrogen_bonds_accepted": 0, "angle_from_the_leaving_atom": 98}, {"atoms": "Si2–O3", "group": "OH₂", "length_ang": 1.767, "bond_order": 0.5, "charge": -0.73, "hydrogen_bonds_accepted": 0, "angle_from_the_leaving_atom": 162}, {"atoms": "Si2–O4", "group": "OH", "length_ang": 1.659, "bond_order": 0.71, "charge": -0.92, "hydrogen_bonds_accepted": 0, "angle_from_the_leaving_atom": 97}, {"atoms": "Si2–O6", "group": "O(O)", "length_ang": 1.682, "bond_order": 0.7, "charge": -0.58, "hydrogen_bonds_accepted": 0, "angle_from_the_leaving_atom": 62}], "other_changing_bonds": [{"atoms": "H5–O6", "length_ang": 1.679, "bond_order": 0.25}, {"atoms": "O6–O7", "length_ang": 1.745, "bond_order": 0.64}, {"atoms": "O9–H12", "length_ang": 1.57, "bond_order": 0.17}]}, "the products' complex"], "barrier_at_25_C_kJ_per_mol": {"ωB97M-V": 134.5, "PBE0-D3(BJ)": 107.9, "r²SCAN-D4": 80.9, "LC-ωPBE-D3(BJ)": 153.8, "CCSD(T)": 128.0, "ωB97M-V in C-PCM": 130.1}}, "net_reaction": {"about": "That bond's reaction with the neutral reagent, between separate molecules in the continuum with no explicit water, each at 1 mol/L but for water, which is pure. The path's own products may differ from these, as by taking up water. Against eight measured equilibria, ωB97M-V's net reactions are 28 kJ/mol (109%) too favourable for the four in which HF replaces a borate's OH, and 6 (47%) off on average for the rest.", "smiles": "OO + O[SiH](O)O >> O + O[Si](O)(O)O", "free_energy_at_25_C_kJ_per_mol": {"ωB97M-V": -445.9, "PBE0-D3(BJ)": -440.1, "r²SCAN-D4": -444.7, "LC-ωPBE-D3(BJ)": -446.7, "CCSD(T)": -458.0, "ωB97M-V in C-PCM": -443.3}, "energy_without_thermal_terms_by_ωB97M-V_kJ_per_mol": -464.2}, "other_saddles_or_held_points": {"about": "These are the structures' own B3LYP-D4 energies, with no thermal terms, above the reactants' complex. None is on the paths above.", "list": [{"between": ["the reactants' complex", "an adduct"], "is_a_saddle": true, "energy_kJ_per_mol": 50.3, "changing_bonds_ang": ["Si–O 2.25"]}]}, "starts_in_the_search": 8033, "series": ["Si–H, with OH or SiH₃ on the centre, in which what changes is the number of SiH₃ groups on the centre", "Si–H, with OH or GeH₃ on the centre, in which what changes is the number of GeH₃ groups on the centre", "Si–H, with H or OH on the centre, in which what changes is the number of OH groups on the centre", "Si–H, with OH or F on the centre, in which what changes is the number of F groups on the centre", "Si(OH)₃–H with each etchant"], "structures_ang": {"the separate cluster": ["O 0.189 -1.413 -0.868", "Si 0.120 0.157 -0.403", "O 1.232 0.567 0.734", "O -1.411 0.406 0.147", "H -0.138 -2.109 -0.278", "H 0.459 0.957 -1.584", "H 1.162 0.207 1.633", "H -1.613 1.229 0.619"], "the reactants' complex": ["O 0.234 0.886 2.342", "Si 1.204 1.670 1.288", "O 0.404 2.547 0.169", "O 2.131 0.582 0.433", "H 2.044 2.588 2.070", "O -1.467 -1.005 1.448", "O -2.553 -0.482 0.661", "O -1.237 0.933 -1.253", "O -0.287 -2.718 -0.197", "O 0.879 -0.716 -1.663", "H -0.395 0.195 2.001", "H 2.626 -0.084 0.936", "H -1.755 1.228 -2.018", "H -1.049 -1.695 0.848", "H -2.095 0.070 -0.030", "H 0.154 -2.092 -0.821", "H -0.541 0.320 -1.602", "H -0.244 2.069 -0.410", "H -0.917 -3.218 -0.739", "H 1.414 -0.814 -2.466", "H 1.451 -0.264 -0.999"], "saddle 1": ["O -2.646 0.738 -0.958", "Si -1.796 0.247 0.394", "O -3.013 0.776 1.498", "O -0.549 1.259 0.925", "H -1.740 -1.164 0.854", "O -0.529 -0.519 -0.859", "O 0.063 0.378 -1.832", "O 1.452 -1.621 -0.002", "O 2.668 -0.737 -2.208", "O 1.785 0.178 1.877", "H -3.480 1.181 -0.744", "H -2.901 0.459 2.406", "H -0.855 1.925 1.559", "H 0.463 -1.126 -0.396", "H -0.530 0.262 -2.596", "H 1.702 -1.031 0.776", "H 2.102 -1.411 -0.730", "H 3.376 -0.084 -2.094", "H 1.842 -0.211 -2.271", "H 1.643 -0.119 2.789", "H 0.941 0.622 1.610"], "intermediate 1": ["O -1.037 -0.439 1.408", "Si -1.638 0.208 -0.029", "O -2.538 1.430 0.807", "O -0.629 1.262 -0.898", "H -2.794 -0.352 -0.767", "O -0.612 -1.200 -0.815", "O -0.692 -1.136 -2.253", "O 1.802 -1.357 -0.368", "O 1.412 -1.367 2.196", "O 2.098 1.105 -1.130", "H -1.439 -0.027 2.187", "H -3.304 1.764 0.318", "H -0.893 2.191 -0.827", "H 0.729 -1.333 -0.569", "H -0.398 -0.222 -2.441", "H 1.835 -1.385 0.645", "H 2.088 -0.421 -0.636", "H 0.509 -1.007 2.003", "H 1.865 -0.674 2.701", "H 1.123 1.255 -1.039", "H 2.513 1.706 -0.493"], "saddle 2": ["O -0.957 0.628 1.321", "Si -0.762 -1.031 0.985", "O -1.689 -1.568 2.275", "O -1.519 -0.982 -0.520", "H -0.157 -2.473 0.678", "O 1.863 0.239 1.198", "O 0.934 -1.158 0.958", "O 1.592 1.193 -1.102", "O -0.458 2.599 -0.437", "O 0.407 -0.654 -2.484", "H -0.684 0.919 2.202", "H -1.677 -2.527 2.406", "H -1.163 2.642 -1.102", "H 2.718 -0.211 1.308", "H 1.779 0.779 -0.145", "H 0.807 1.830 -0.943", "H -2.093 -0.216 -0.678", "H -0.747 1.907 0.218", "H 1.210 0.443 -1.680", "H -0.314 -0.886 -1.849", "H 0.911 -1.473 -2.613"], "the products' complex": ["O -0.570 1.069 1.735", "Si -0.167 -0.493 1.911", "O -1.158 -1.545 1.172", "O -0.250 -0.913 3.493", "H 1.819 -1.486 1.385", "O -1.030 -1.799 -1.477", "O 1.385 -0.619 1.344", "O -1.607 1.936 -0.559", "O 0.050 0.584 -2.256", "O 2.336 0.780 -0.839", "H -0.968 1.391 0.877", "H -1.102 -1.652 0.180", "H 0.221 -0.370 4.142", "H -0.447 -2.524 -1.749", "H 0.934 0.698 -1.814", "H -2.512 1.613 -0.682", "H -1.073 1.483 -1.258", "H -0.611 -0.979 -1.837", "H 0.176 0.819 -3.188", "H 2.533 1.688 -0.561", "H 2.043 0.319 -0.019"], "saddle 3": ["O 0.096 1.972 -1.808", "Si 0.720 1.181 -0.468", "O -0.776 0.891 0.284", "O 1.240 2.073 0.863", "H 2.135 1.020 -1.014", "O 0.706 -0.730 -0.692", "O 1.848 -1.312 -1.343", "O -2.662 -0.496 -1.181", "O -0.938 -0.352 2.649", "O 0.342 -2.145 1.240", "H 0.752 2.180 -2.489", "H -1.449 0.428 -0.264", "H 2.180 2.302 0.824", "H 0.516 -1.415 0.228", "H 2.462 -0.539 -1.363", "H -2.208 -1.023 -1.858", "H -3.260 0.079 -1.683", "H -0.900 0.233 1.843", "H -0.396 0.091 3.320", "H -0.254 -2.879 1.016", "H -0.154 -1.558 1.896"], "intermediate 2": ["O 0.246 -0.442 -0.416", "Si -0.850 -0.386 0.846", "O 0.673 -0.467 2.094", "O -1.248 -1.864 1.502", "H -1.099 0.912 1.503", "O -2.737 -1.280 -0.864", "O -2.328 -0.124 -0.074", "O 2.264 1.597 2.049", "O 2.266 1.417 -0.652", "O -1.014 -0.596 -2.892", "H -0.148 -0.460 -1.316", "H 1.243 -1.252 2.033", "H -2.013 -2.272 1.068", "H 2.329 1.693 1.063", "H -2.265 -1.119 -1.717", "H 1.826 2.404 2.362", "H 1.286 0.342 2.113", "H 1.902 2.170 -1.141", "H 1.535 0.753 -0.621", "H -1.183 0.214 -3.400", "H -0.685 -1.242 -3.537"], "saddle 4": ["O -0.572 2.843 -0.485", "Si 0.429 1.579 -0.095", "O -0.901 0.646 0.596", "O 1.191 1.649 1.376", "H 1.679 2.009 -0.992", "O 0.940 0.535 -1.312", "O 0.106 -0.976 -1.568", "O 1.155 -2.520 0.368", "O -2.445 -0.296 -1.232", "O -0.379 -1.263 2.165", "H -0.186 3.519 -1.062", "H -1.626 0.315 -0.040", "H 2.090 2.010 1.369", "H -1.599 -0.700 -1.563", "H 0.486 -1.139 -2.447", "H 0.260 -1.791 1.606", "H 2.101 -2.324 0.445", "H 0.833 -1.968 -0.396", "H -3.000 -1.040 -0.950", "H 0.123 -0.974 2.943", "H -0.686 -0.116 1.274"]}, "run_times": ["search by a learned potential (OrbMol-v2) plus a model of solvation, 2 runs (13 to 21 atoms): 121 to 1,495 s each on 16 vCPUs (AMD EPYC).", "convergence of saddles, with the descents to their ends, by B3LYP-D4 in C-PCM water, in PySCF, 9 runs (21 atoms): 44 to 458 s each on 8 vCPUs (AMD EPYC, Intel Xeon).", "relaxation of the lowest candidates by B3LYP-D4 in C-PCM water, in PySCF, 4 runs (21 atoms): 232 to 349 s each on 8 vCPUs (AMD EPYC).", "vibrations by B3LYP-D4 in C-PCM water, in PySCF, 8 runs (21 atoms): 289 to 474 s each on 16 vCPUs (AMD EPYC, Intel Xeon).", "search by a learned potential (OrbMol-v2) plus a model of solvation, 4 runs (3 to 9 atoms): 10 to 208 s each on 4 vCPUs (AMD EPYC).", "relaxation of the lowest candidates by B3LYP-D4 in C-PCM water, in PySCF, 5 runs (3 to 13 atoms): 17 to 130 s each on 4 vCPUs (AMD EPYC).", "vibrations by B3LYP-D4 in C-PCM water, in PySCF, 5 runs (3 to 13 atoms): 7 to 184 s each on 4 vCPUs (AMD EPYC, Intel Xeon).", "def2-TZVPD single points in PySCF, in four functionals in SMD water, and in ωB97M-V also in C-PCM and a vacuum, 13 runs (3 to 21 atoms): 18 to 602 s each on 4 vCPUs (AMD EPYC, Intel Xeon)."]}